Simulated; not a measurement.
{"formula": "La3ONS2", "space_group": "C2/m", "property": "point defect", "of": {"defect": "F on O's site"}, "method": {"name": "HSE06 supercell at one k-point, with the atoms held where r²SCAN left them after a search in PBEsol, and corrected for its size", "program": "VASP 6.6.1, with our DFT code for the band gap and the permittivities, and pydefect 0.10.1 for the correction"}, "notes": ["Charges from +1 to −1 were calculated, in a supercell of 56 atoms whose images lie 10.0 Å apart. There, at one mean-value k-point, away from Γ, VASP relaxed ten defect structures with PBEsol, and then, with r²SCAN, the best at each charge that the defect held. A relaxation stops, often at its first step in the second functional, once it is predicted to gain under 4 meV more in the first or 8 meV in the second, and that gain is counted. One that runs out of steps may have up to 50 meV left. The size correction (after Kumagai and Oba) uses a static permittivity of 15.0 to 19.7 by axis.", "Only the nearest neighbours are listed, so longer bonds may be left out.", "The remaining notes are on the crystal's structure and ground state.", "The gap in r²SCAN is typically 20 to 30% too narrow, by our tests."], "caution": "Some of these results are doubtful; see the notes after them.", "structure": {"cell": {"a": 15.88, "b": 4.091, "c": 10.07, "beta": 97.78}, "sites": [["La", "4i", 0.0447, 0, 0.2696], ["La", "4i", 0.2014, 0, 0.6706], ["La", "4i", 0.3854, 0, 0.0481], ["O", "4i", 0.4663, 0, 0.8565], ["N", "4i", 0.1013, 0, 0.8105], ["S", "4i", 0.2108, 0, 0.1552], ["S", "4i", 0.369, 0, 0.5235]], "relaxed_in": "r²SCAN", "starting_structure": "a calculated one, made by putting other elements into a structure from the Materials Project or the Crystallography Open Database and relaxing it with the learned potential PET-OMat"}, "values": {"host_band_gap_eV": 2.93, "stable_charges": [1, 0], "transition_levels": [{"charges": "+1/0", "above_valence_band_eV": 2.88, "below_conduction_band_eV": 0.04, "kind": "shallow donor"}]}, "ground_state": {"method": "r²SCAN", "program": "our DFT code", "energy_above_hull_meV_per_atom": 4, "magnetic_order": "none"}, "notes_on_the_results": {"notes": ["VASP then ran HSE06 on two of the defect's structures and on the perfect cell, with the atoms held. Those are the states that were stable in r²SCAN or might become so, and the hybrid hasn't tested any other charge. The valence-band top is the perfect cell's highest level, moved by r²SCAN's step from its k-point to the true top, and the gap of 2.9 eV is HSE06's by our DFT code.", "As the Fermi level rises through the gap, the defect's charge goes from +1 to 0. (+1/0) is shallow: no deeper state of its electron was found, and a hydrogen-like model with a calculated band mass of 1 free-electron masses binds it by roughly 0.045 eV. No negative state was found to be stable in the gap.", "Counting from the valence-band top, the study from r²SCAN's energies, in the same gap, has (+1/0) shallow, about 0.045 eV from the conduction-band bottom by a hydrogen-like model.", "At a charge of +1, it has 4 La at 2.55 Å, 1 O at 2.89 Å and 2 N at 3.02 Å, where O had 4 La at 2.40 to 2.46 Å, 1 O at 2.94 Å and 2 N at 3.04 Å.", "In HSE06 some of the charge is in a band at a charge of 0, so that state is left out.", "Much of the conduction-band bottom lies on La, whose 4f levels r²SCAN misplaces, so the defect's levels are less sure than usual. At a charge of −1 the extra electrons spread widely from each of the search's usual starting structures that settled in PBEsol, whose conduction band lies too low. So four distorted starting structures were relaxed again at a k-point where that band lies 0.07 eV higher. None gave a settled structure with those electrons localised in the gap. A DX centre isn't ruled out.", "These further numbers aren't settled. A state at a charge of 0 isn't counted, since some of the charge is in a band. If it is counted, then by HSE06's own states, at +1 and 0, (+1/0) lies 0.04 eV inside the conduction band. The energy of so spread an electron depends on the cell. At its one k-point, the perfect crystal's lowest empty level lies 0.33 eV above the conduction-band bottom, and the electron gains up to 0.10 eV by exchange with itself.", "A shallow level's depth isn't the hybrid's own, since the model takes its mass and permittivity from the study in r²SCAN. HSE06 often makes so wide a gap too narrow, by a few tenths of an eV or, in the widest, by over 2 eV, so levels may lie further from one edge or both than is given, and one just inside the true gap may be missed."], "on_the_method": {"known_error": "Twenty donors' levels were 0.13 eV from measured ones on average, but the eight deeper than 0.1 eV were 0.3 off and the worst 1.2."}}, "run_times": {"this_property": ["Our DFT code, r²SCAN single point (14 atoms, 36 k-points): 15 s on 4 vCPUs (Intel Xeon).", "Our DFT code, HSE06 single point with band energies (14 atoms, 36 k-points, bands at 3 k-points): 3.4 min on 16 vCPUs (Intel Xeon).", "Our DFT code, r²SCAN single point with band energies (14 atoms, 60 k-points, bands at 4 k-points): 25 s on 4 vCPUs (Intel Xeon).", "Our DFT code, r²SCAN DFPT Γ-point phonons, permittivity and Born charges with their ground state (14 atoms, 60 k-points, further k-points of its own for the field's response): 52 s on 16 vCPUs (AMD EPYC).", "pydefect, finite-size charge corrections, 10 runs: 2 to 3 s each on 4 vCPUs, summing to 21 s.", "Its runs, timed or not, include those on the perfect crystal, and the semilocal search for the defect's structures."]}}